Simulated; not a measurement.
{"formula": "Li3AmBr6", "space_group": "C2", "property": "relaxed structure and formation energy", "method": {"name": "r²SCAN+rVV10", "program": "dft", "known_error": "On compounds of Pa to Cm in our tests, with or without rVV10, it missed over 50 measured formation enthalpies by 0.07 to 0.08 eV per atom and 147 volumes by 2.2% on average."}, "notes": ["DFT took every step of the relaxation. No distortion of lower symmetry was looked for, except any that an order of spins or orbitals brings, so the crystal may be unstable against one.", "The values with spin–orbit coupling rest on a further run, with no atom moved and the spins started along c. All the others leave it out. With Pa to Cm we haven't tested the coupling's effect on the formation energy against measurement, and it can differ much between functionals and between programs.", "The hull is built from a list of measured and predicted phases of these elements, in the same method. Most of those were relaxed by a learned potential and then loosely by DFT, which in a few left the potential's cell as it was.", "In our tests the cohesive energies of Th to Cm missed by up to 1 eV per atom.", "The density takes Am's mass number as 243.", "A label such as Li1 counts that element's sites, in the structure's order.", "Nearly all the compounds of Am from which the hull is built are copies of like elements' compounds, so a missing competing phase is likelier than usual.", "A partly filled 5f shell has several states in r²SCAN, and a calculation can end in one that is up to 0.1 eV per atom above the lowest, with another gap and another ranking of the magnetic orders. In our tests against measurement, r²SCAN bound trivalent americium too weakly, by about 0.8 eV for each Am atom, and tetravalent by 0.4. So it can make americium divalent where it really isn't.", "The moments on americium are the spins alone, without the orbital moment. In trivalent americium, the usual kind, the orbital moment cancels the spin, so americium may really have no moment.", "Americium has no stable isotope, so this crystal is radioactive.", "With spin–orbit coupling a gap in r²SCAN+rVV10 is usually too narrow, so it needn't be nearer the real one than the gap without.", "r²SCAN+rVV10 can choose the wrong magnetic order, or give one to a crystal that really has none."], "caution": "Some of these results are doubtful; see the notes after them.", "values": {"formation_energy_eV_per_atom": -1.752, "energy_above_hull_meV_per_atom": 27, "cohesive_energy_eV_per_atom": 3.39, "band_gap_eV": 0.49, "gap_is_direct": false, "least_direct_gap_eV": 0.55, "density_g_per_cm3": 4.7, "volume_Å3_per_atom": 26.25, "magnetic_order": "ferromagnetic", "kind_of_order_is_decided_in_this_method": false, "net_moment_μB_per_formula_unit": 6.0, "formation_energy_with_spin_orbit_eV_per_atom": -1.761, "band_gap_with_spin_orbit_eV": 0.39, "dimensions_of_bonding": 3, "is_polar": true, "nearest_neighbours_Å": {"Li–Br": 2.7, "Am–Br": 2.86}, "neighbours": {"Li1, Li2 and Li3": "6 Br at 2.70 to 2.86 Å [LiBr₆ octahedron, angles 82 to 94°]", "Am": "6 Br at 2.86 Å [AmBr₆ octahedron, angles 85 to 96°]", "Br1 and Br2": "3 Li at 2.70 to 2.86 Å and 1 Am at 2.86 Å", "Br3": "3 Li (1 at 2.70, 1 at 2.71 and 1 at 2.74 Å) and 1 Am at 2.86 Å"}, "shortest_distances_of_other_pairs_Å": {"Li–Li": 3.89, "Li–Am": 3.91}, "lowest_mixture_of_other_formulas": [{"formula": "LiBr", "space_group": "Fm-3m", "share_of_atoms": 0.6, "formation_energy_eV_per_atom": -1.736, "structure_is_from": "the Materials Project"}, {"formula": "AmBr3", "space_group": "Cmcm", "share_of_atoms": 0.4, "formation_energy_eV_per_atom": -1.842, "structure_is_by_analogy": true}], "energy_above_that_mixture_meV_per_atom": 27}, "structure": {"cell": {"a": 6.919, "b": 12.053, "c": 6.721, "beta": 110.51}, "sites": [["Li", "2a", 0, 0, 0], ["Li", "2a", 0, 0.3394, 0], ["Li", "2b", 0, 0.5037, 0.5], ["Am", "2a", 0, 0.6696, 0], ["Br", "4c", 0.2451, 0.4953, 0.2537], ["Br", "4c", 0.2386, 0.1607, 0.2475], ["Br", "4c", 0.2411, 0.3436, 0.7602]], "relaxed_in": "r²SCAN+rVV10", "before_relaxation": {"source": "a guess, made by putting other elements into another crystal's structure, with its cell estimated from like compounds, by learned potentials and a fit to DFT's volumes", "space_group": "C2", "cell": {"a": 6.896, "b": 11.958, "c": 6.839, "beta": 110}, "sites": [["Li", "2a", 0, 0, 0], ["Li", "2a", 0, 0.3438, 0], ["Li", "2b", 0, 0.507, 0.5], ["Am", "2a", 0, 0.6698, 0], ["Br", "4c", 0.241, 0.4962, 0.2538], ["Br", "4c", 0.2421, 0.1589, 0.2452], ["Br", "4c", 0.2419, 0.3431, 0.7637]]}}, "notes_on_the_results": {"notes": ["The lowest orders that were compared lie within 1 meV per magnetic atom of each other, so in this method the crystal would order only below about 10 K, if at all, unless other pairs of spins couple more strongly.", "Through their 6 Br, Li1 and Li2 each share edges with 5 Li and 3 Am, and corners with 2 Li (Li–Br–Li 174 to 177°). Through its 6 Br, Li3 shares edges with 4 Li and 2 Am, and corners with 4 Li (Li–Br–Li 174 to 177°) and 2 Am. Through its 6 Br, Am shares edges with 8 Li, and corners with 2 Li.", "The formation energy is relative to bcc Li, double hcp Am (antiferromagnetic in r²SCAN+rVV10, unlike the real metal) and solid Br₂.", "Another structure of this formula, one built by analogy with a form of Li₃ErBr₆, in space group C2/c, lies 1 meV per atom above the crystal, which counts as a tie, and has nearly the same volume.", "The relaxed crystal is itself among the listed phases, one built by analogy with a form of Li₃ErBr₆.", "The magnetic order is undecided, since the lowest states are too close to rank with confidence.", "The gap depends on the order: in r²SCAN+rVV10 and on the same k-points, another state, with opposed spins and no net moment, has a gap that is 0.08 eV wider.", "The band gap is indirect, from Γ to the zone-boundary point k = (0, 0, 0.5). Both edges of the gap belong to the majority spin. The least direct gap within one spin lies at the zone-boundary point k = (0, 0, 0.5). r²SCAN puts the filled 5f levels of americium too high and the empty ones too low, so the real gap may be much wider than r²SCAN's, as it was by 1.5 to 2 eV in our tests of three dioxides. Here k is in the reciprocal axes of the conventional cell.", "Spin–orbit coupling changes the gap by at most a third, and on average narrows the direct gaps by under a third of the least one, so the bands are taken not to be inverted by it."]}, "run_times": {"relaxation_and_ground_state": ["r²SCAN+rVV10 single point, 5 runs (10 atoms, spin-polarised): from 56 s (48 k-points, light settings) to 84 s (36 k-points) on 4 vCPUs (Intel Xeon), summing to 5.2 min.", "r²SCAN+rVV10 single point, 9 runs (spin-polarised): from 22 s (20 atoms, 24 k-points, light settings) to 2.9 min (20 atoms, 90 k-points) on 16 vCPUs (Intel Xeon), summing to 9.7 min.", "r²SCAN+rVV10 relaxation (10 atoms, 80 k-points, spin-polarised, 8 steps): 3.7 min on 16 vCPUs (Intel Xeon).", "r²SCAN+rVV10 single point with band energies, 3 runs (10 atoms, spin-polarised): from 40 s (48 k-points, bands at 16 k-points) to 67 s (180 k-points, bands at 152 k-points) on 16 vCPUs (Intel Xeon), summing to 2.8 min.", "r²SCAN+rVV10+SOC single point with band energies, 2 runs (10 atoms, 48 k-points): 3.4 min (bands at 16 k-points) and 6.7 min (with a search for the band edges over many further k-points) on 16 vCPUs (Intel Xeon).", "Together these used 7.4 vCPU-hours."]}}